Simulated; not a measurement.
{"material": "amorphous SiO₂/largely crystalline HfO₂ with an oxide layer of 50% Gd and 50% P", "family": "dipole layers between amorphous silica and largely crystalline hafnia", "design": {"dopant": "P", "codopant": "Gd", "share": 50}, "added_cations_1e14_per_cm2": {"Gd": 3.63, "P": 3.63}, "method": "Learned potentials made this structure. NEP89 quenched the two films, and PET-MAD relaxed them, and then, with every mass set to 25 u, melted the middle of the stack at 5000 K, held it at 3200 K for 4.5 ps, cooled it to 1400 K in 9 ps and then to 100 K, and relaxed it. r²SCAN in VASP at 420 eV (PAW, Γ point, dipole correction) then relaxed it for up to 12 steps, towards 0.12 eV/Å. Atoms tagged 0 stayed where the potentials put them, and those tagged 2 moved as one body. A threshold shift is the vacuum step of a blank, which is the same stack with a layer of HfO₂, less this stack's. The learned potential is poor for open 4f shells, so it melted Y in place of Gd, and only the DFT relaxation tells the two apart. There Gd is trivalent, with its 4f electrons held in the core, so their levels are left out of the gap. In trials with P alone, no chain of bonds joined the silica to the hafnia in 3 of 16 cells. The shift of such a cell is that of two separate faces with the oxide between them, and not of a bonded gate stack. Our DFT code has no PAW file of Eu, Gd or Yb with 4f in the core, so VASP calculated these cells. The undoped ones are our DFT code's.", "check_against_measurements": "This method missed its check: for six elements, differences between mean shifts were 0.32 V off, where 0.25 was allowed and predicting no change gives 0.44. That supports a large change's direction, and not its size. The other quantities are unchecked. Measured with Gd alone, in other stacks: about −0.35 V from a cap of unknown dose, though +0.11 V without the gate's silicon overlayer (Caraveo-Frescas et al., Applied Physics Letters, 2012). No measured shift was compared for P.", "limits": "There is no silicon channel, gate metal or fixed charge, and the layer was put at the interface by hand. The potentials have no explicit long-range electrostatics. PET-MAD's energies favour large dipoles more than r²SCAN's do, so it probably exaggerates differences between layers. The slab's free faces can set its gap. The melt's height is fixed by an assumed volume for each oxide, which the added thickness mostly repeats.", "note": "This is one small glass. Its step scatters from glass to glass by 0.6 to 1.2 V, depending on the layer, so only the mean of many is a prediction. A state's shares are of its weight inside VASP's PAW spheres, and another division would give other shares.", "zero_of_the_shifts": "The blank only adds HfO₂ to HfO₂, which should shift nothing, yet its vacuum step lies 0.26 ± 0.05 V from that of the stack with no layer, for an unknown cause. So the zero of these shifts is unsure by about that much, and those from the blank were mostly more negative than the measured ones.", "threshold_shift_of_all_cells_V": {"mean": -0.364, "standard_error": 0.089, "cells": 127, "mean_from_the_stack_with_no_layer": -0.092}, "r2SCAN": {"vacuum_step_hafnia_less_silica_eV": -1.264, "slab_gap_eV": 4.406, "highest_filled_state_shares": {"O": 0.93, "Si": 0.0, "Hf": 0.0, "Gd": 0.07, "P": 0.0}, "lowest_empty_state_shares": {"O": 0.14, "Si": 0.0, "Hf": 0.86, "Gd": 0.0, "P": 0.0}, "threshold_shift_V": -0.237, "largest_force_left_eV_per_angstrom": 0.333, "dopants": {"Gd": {"effective_coordination_number": 4.69, "oxygen_bond_angstrom": 2.236, "share_of_its_oxygens_on_Si": 0.2, "share_of_its_oxygens_on_Hf": 0.55}, "P": {"effective_coordination_number": 3.92, "oxygen_bond_angstrom": 1.536, "share_of_its_oxygens_on_Si": 0.12, "share_of_its_oxygens_on_Hf": 0.5}}, "Si_O_Si_bridges": 45, "oxygens_on_one_Si": 6, "O_O_bonds": 0}, "structure_from_the_learned_potentials": {"cell_angstrom": [10.5, 10.5, 30.0], "elements": "O Si O O O O Si O O O Si O O O Si O O Si O Si O Si O O O Si O Si Si O Si Si O O O O Si O O O O O Si O O O O O Si Si Si Si O O O O O O O O Si O O Si Si Si O O Si O Si O O Hf O Hf Hf Hf Hf O Hf O Hf Hf O O Hf O Hf O Hf O Hf O O Hf O O O Hf O Hf O O O O O O O O O O Hf O O O O O O O O O O O Hf Hf Hf O Hf O O Hf O O O O Hf O Hf O Hf O O O O O Gd O O O Gd O O Gd O P O O P Gd O O O P P O O O", "tags": "010100001001101001000101011101000010001111011110110101011011111010010011112211221221121212112222111112212221122121222111122212211112121112222121111111111111111111111111", "positions_angstrom": [[2.121, 7.28, 5.34], [5.376, 0.645, 13.569], [10.264, 1.556, 8.075], [2.343, 5.542, 14.525], [2.691, 8.242, 7.829], [8.355, 8.876, 6.894], [4.831, 10.38, 6.224], [0.05, 10.174, 6.114], [7.508, 1.777, 10.212], [6.27, 8.581, 8.462], [0.687, 0.964, 6.851], [1.527, 0.376, 11.354], [1.426, 2.941, 10.125], [10.127, 7.461, 5.711], [0.366, 6.71, 11.331], [0.096, 8.623, 8.127], [5.405, 4.219, 6.49], [5.712, 7.19, 9.336], [1.073, 3.748, 7.68], [0.381, 2.865, 8.834], [3.674, 9.359, 5.645], [8.254, 3.225, 10.514], [3.021, 3.514, 5.817], [5.671, 1.84, 14.582], [0.8, 4.905, 5.356], [5.9, 6.352, 13.481], [7.299, 5.973, 12.776], [3.194, 5.225, 13.16], [0.868, 6.426, 5.924], [4.778, 5.168, 13.51], [1.425, 3.586, 6.104], [3.498, 0.993, 8.446], [4.831, 1.484, 5.75], [4.603, 10.494, 7.816], [9.32, 0.423, 11.743], [6.742, 6.724, 6.733], [9.913, 8.779, 6.665], [4.023, 2.496, 8.048], [3.573, 0.708, 10.011], [4.359, 7.556, 10.117], [8.415, 2.799, 12.123], [5.124, 9.794, 14.423], [6.857, 8.356, 6.976], [3.26, 9.108, 11.797], [2.998, 6.472, 12.132], [9.546, 3.464, 9.571], [6.866, 7.08, 10.423], [1.055, 6.288, 7.542], [3.965, 7.692, 11.674], [7.792, 6.052, 11.216], [1.317, 7.613, 8.432], [0.303, 0.804, 12.278], [0.813, 2.128, 5.702], [9.273, 6.616, 11.024], [2.126, 0.716, 7.594], [4.056, 0.922, 12.578], [0.552, 2.451, 12.55], [6.137, 9.443, 5.98], [7.492, 4.629, 10.508], [1.218, 7.206, 10.008], [3.145, 0.18, 11.468], [0.656, 5.096, 11.622], [5.242, 7.592, 12.675], [5.452, 5.758, 7.103], [7.893, 1.261, 11.757], [3.242, 7.932, 6.312], [4.287, 6.706, 6.496], [6.707, 0.535, 12.542], [4.372, 2.923, 6.505], [5.309, 5.519, 8.71], [1.316, 3.62, 11.617], [0.257, 4.254, 14.95], [4.269, 2.036, 20.473], [7.902, 5.577, 19.05], [2.615, 3.4, 22.639], [4.365, 4.814, 23.125], [4.415, 5.886, 19.283], [9.616, 3.149, 20.478], [4.365, 10.061, 23.138], [6.119, 5.926, 22.844], [5.97, 8.473, 20.609], [9.614, 3.396, 22.643], [0.865, 4.811, 23.125], [2.619, 8.422, 20.456], [2.809, 4.579, 19.07], [2.614, 0.674, 22.842], [9.798, 8.478, 20.571], [4.364, 8.687, 24.61], [0.759, 0.547, 19.076], [7.861, 3.438, 24.598], [4.412, 0.468, 19.219], [6.108, 4.41, 18.89], [9.616, 2.145, 24.227], [2.614, 8.648, 22.655], [4.361, 3.442, 24.596], [0.866, 10.06, 23.138], [0.839, 4.491, 20.967], [9.547, 4.365, 18.874], [4.356, 9.839, 20.981], [0.524, 8.624, 14.364], [7.847, 9.538, 20.922], [7.867, 4.812, 23.128], [0.864, 6.246, 24.656], [1.017, 2.02, 20.447], [4.365, 1.003, 24.655], [6.112, 3.402, 22.641], [6.112, 8.649, 22.655], [2.857, 7.174, 18.829], [0.962, 7.33, 20.669], [0.866, 1.002, 24.657], [0.868, 3.44, 24.596], [0.861, 9.876, 20.947], [2.615, 7.393, 24.234], [4.459, 4.558, 20.998], [7.87, 6.246, 24.658], [9.615, 0.669, 22.847], [6.117, 0.674, 22.844], [9.503, 1.69, 19.046], [0.543, 7.776, 12.535], [7.784, 1.944, 20.778], [9.259, 6.971, 19.415], [9.616, 5.924, 22.84], [9.613, 8.645, 22.653], [4.365, 6.247, 24.654], [6.109, 3.143, 20.448], [7.864, 10.059, 23.14], [6.115, 2.15, 24.225], [6.416, 6.847, 19.646], [2.61, 3.3, 20.536], [7.868, 4.534, 20.929], [2.452, 1.811, 18.236], [2.616, 2.15, 24.224], [9.67, 9.714, 19.017], [2.614, 5.926, 22.84], [2.256, 8.7, 15.175], [6.206, 1.689, 18.782], [7.877, 0.471, 19.301], [7.865, 1.0, 24.66], [9.616, 7.392, 24.234], [0.865, 8.687, 24.61], [6.117, 7.395, 24.236], [4.297, 7.282, 20.838], [7.86, 8.686, 24.612], [0.527, 0.18, 13.745], [9.405, 9.402, 15.53], [2.446, 1.818, 15.676], [6.362, 2.391, 16.452], [5.002, 6.451, 17.154], [5.98, 9.672, 18.988], [8.867, 1.426, 15.25], [4.164, 8.838, 15.969], [7.536, 6.287, 17.116], [6.138, 6.863, 15.04], [0.454, 2.143, 14.966], [2.722, 3.858, 12.42], [9.178, 0.255, 16.225], [6.307, 4.515, 15.916], [0.063, 0.66, 16.863], [0.978, 5.519, 15.378], [0.917, 5.815, 19.011], [1.321, 5.54, 16.835], [2.6, 9.919, 19.038], [7.949, 0.29, 17.17], [6.25, 5.952, 16.37], [3.294, 1.815, 16.914], [0.139, 6.743, 15.016], [4.306, 2.925, 16.995], [4.14, 0.447, 17.029]]}, "structure_after_r2SCAN": {"cell_angstrom": [10.5, 10.5, 30.0], "elements": "O Si O O O O Si O O O Si O O O Si O O Si O Si O Si O O O Si O Si Si O Si Si O O O O Si O O O O O Si O O O O O Si Si Si Si O O O O O O O O Si O O Si Si Si O O Si O Si O O Hf O Hf Hf Hf Hf O Hf O Hf Hf O O Hf O Hf O Hf O Hf O O Hf O O O Hf O Hf O O O O O O O O O O Hf O O O O O O O O O O O Hf Hf Hf O Hf O O Hf O O O O Hf O Hf O Hf O O O O O Gd O O O Gd O O Gd O P O O P Gd O O O P P O O O", "tags": "010100001001101001000101011101000010001111011110110101011011111010010011112211221221121212112222111112212221122121222111122212211112121112222121111111111111111111111111", "positions_angstrom": [[2.121, 7.28, 5.34], [5.384, 0.575, 13.465], [10.264, 1.556, 8.075], [2.419, 5.532, 14.418], [2.691, 8.242, 7.829], [8.355, 8.876, 6.894], [4.831, 10.38, 6.224], [0.05, 10.174, 6.114], [7.506, 1.76, 10.09], [6.27, 8.581, 8.462], [0.687, 0.964, 6.851], [1.51, 0.293, 11.256], [1.456, 2.9, 10.084], [10.127, 7.461, 5.711], [0.387, 6.648, 11.294], [0.096, 8.623, 8.127], [5.405, 4.219, 6.49], [5.72, 7.189, 9.317], [1.073, 3.748, 7.68], [0.381, 2.865, 8.834], [3.674, 9.359, 5.645], [8.233, 3.201, 10.454], [3.021, 3.514, 5.817], [5.726, 1.764, 14.466], [0.8, 4.905, 5.356], [5.933, 6.295, 13.383], [7.342, 5.931, 12.704], [3.242, 5.157, 13.06], [0.868, 6.426, 5.924], [4.828, 5.097, 13.393], [1.425, 3.586, 6.104], [3.498, 0.993, 8.446], [4.831, 1.484, 5.75], [4.603, 10.494, 7.816], [9.296, 0.379, 11.617], [6.742, 6.724, 6.733], [9.913, 8.779, 6.665], [4.023, 2.496, 8.048], [3.588, 0.692, 10.001], [4.36, 7.562, 10.066], [8.365, 2.74, 12.052], [5.166, 9.712, 14.302], [6.857, 8.356, 6.976], [3.248, 9.057, 11.774], [3.023, 6.395, 12.026], [9.561, 3.47, 9.573], [6.891, 7.065, 10.381], [1.055, 6.288, 7.542], [3.962, 7.651, 11.618], [7.815, 6.015, 11.142], [1.317, 7.613, 8.432], [0.278, 0.723, 12.169], [0.813, 2.128, 5.702], [9.302, 6.555, 10.953], [2.126, 0.716, 7.594], [4.02, 0.873, 12.552], [0.537, 2.369, 12.448], [6.137, 9.443, 5.98], [7.472, 4.604, 10.425], [1.238, 7.187, 9.994], [3.128, 0.126, 11.431], [0.679, 5.042, 11.579], [5.248, 7.533, 12.604], [5.452, 5.758, 7.103], [7.864, 1.206, 11.632], [3.242, 7.932, 6.312], [4.287, 6.706, 6.496], [6.674, 0.464, 12.392], [4.372, 2.923, 6.505], [5.309, 5.519, 8.71], [1.32, 3.561, 11.578], [0.314, 4.235, 14.612], [4.397, 1.967, 20.264], [8.041, 5.486, 18.879], [2.773, 3.314, 22.425], [4.523, 4.728, 22.911], [4.554, 5.812, 19.11], [9.765, 3.069, 20.287], [4.523, 9.976, 22.924], [6.277, 5.84, 22.63], [6.116, 8.376, 20.412], [9.772, 3.311, 22.429], [1.023, 4.726, 22.911], [2.769, 8.358, 20.254], [2.97, 4.514, 18.899], [2.773, 0.588, 22.628], [9.946, 8.4, 20.373], [4.522, 8.602, 24.396], [0.908, 0.469, 18.899], [8.019, 3.353, 24.383], [4.578, 0.382, 19.042], [6.28, 4.295, 18.687], [9.774, 2.06, 24.013], [2.772, 8.562, 22.441], [4.52, 3.356, 24.382], [1.024, 9.974, 22.924], [0.985, 4.414, 20.767], [9.665, 4.265, 18.683], [4.516, 9.762, 20.788], [0.573, 8.563, 14.31], [7.994, 9.454, 20.73], [8.025, 4.726, 22.914], [1.023, 6.16, 24.442], [1.165, 1.958, 20.25], [4.524, 0.917, 24.441], [6.27, 3.316, 22.427], [6.271, 8.564, 22.441], [3.019, 7.122, 18.625], [1.118, 7.279, 20.461], [1.024, 0.916, 24.442], [1.026, 3.355, 24.381], [1.01, 9.807, 20.754], [2.773, 7.307, 24.02], [4.626, 4.474, 20.801], [8.029, 6.16, 24.444], [9.773, 0.583, 22.633], [6.275, 0.589, 22.63], [9.65, 1.596, 18.89], [0.563, 7.692, 12.512], [7.936, 1.871, 20.604], [9.378, 6.883, 19.265], [9.774, 5.838, 22.626], [9.771, 8.56, 22.439], [4.523, 6.161, 24.44], [6.253, 3.058, 20.261], [8.022, 9.974, 22.926], [6.274, 2.064, 24.011], [6.556, 6.728, 19.504], [2.755, 3.22, 20.341], [8.015, 4.451, 20.737], [2.536, 1.752, 18.034], [2.774, 2.065, 24.01], [9.824, 9.632, 18.836], [2.772, 5.84, 22.626], [2.314, 8.656, 15.076], [6.346, 1.584, 18.654], [8.031, 0.392, 19.158], [8.024, 0.915, 24.446], [9.775, 7.306, 24.02], [1.023, 8.602, 24.396], [6.275, 7.309, 24.022], [4.434, 7.215, 20.639], [8.018, 8.6, 24.397], [0.516, 0.093, 13.632], [9.453, 9.317, 15.434], [2.578, 1.717, 15.499], [6.526, 2.342, 16.304], [5.122, 6.346, 17.048], [6.112, 9.565, 18.798], [8.942, 1.354, 15.162], [4.242, 8.742, 15.892], [7.646, 6.221, 16.961], [6.171, 6.819, 14.938], [0.545, 2.097, 14.862], [2.732, 3.778, 12.371], [9.27, 0.175, 16.114], [6.412, 4.474, 15.737], [0.168, 0.565, 16.719], [1.04, 5.42, 15.225], [1.041, 5.736, 18.812], [1.403, 5.246, 16.663], [2.752, 9.858, 18.85], [8.061, 0.206, 17.066], [6.357, 5.888, 16.233], [3.413, 1.739, 16.742], [0.239, 6.703, 15.029], [4.42, 2.845, 16.836], [4.264, 0.386, 16.884]]}, "run_times": ["melt and quench of 2 cells with the learned potential PET-MAD, 64 runs (168 atoms): 2,026 to 5,715 s each on 4 vCPUs (AMD EPYC, Intel Xeon).", "r²SCAN relaxation in VASP, 127 runs (168 atoms): 1,042 to 12,945 s each on 16 vCPUs (AMD EPYC, Intel Xeon).", "HSE06 single point in VASP, 4 runs (168 atoms): 2,112 to 3,821 s each on 16 vCPUs (AMD EPYC)."]}